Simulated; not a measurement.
{"formula": "RbScGeCl6", "space_group": "P312", "property": "spin–orbit splittings at the band edges", "method": {"name": "r²SCAN with spin–orbit coupling", "program": "dft", "known_error": "In our tests on 11 semiconductors with no atom heavier than tellurium, r²SCAN's split-off energies were typically 5% under the measured ones (in Carrier and Wei, arXiv:cond-mat/0403409), while its gaps are usually too narrow, and its spin splittings have had only one test against measurement (Sakano et al., arXiv:1205.3005)."}, "notes": ["The bands, and so the gap, were made self-consistent with spin–orbit coupling, with no atom moved.", "Coordinates of k are in the reciprocal axes of the conventional cell.", "The remaining notes are on the crystal's structure and ground state.", "The gap of a halide in r²SCAN+rVV10 is typically 25 to 35% too narrow, by our tests."], "values": {"r²SCAN_gap_without_the_coupling_eV": 3.4, "r²SCAN_gap_with_the_coupling_eV": 3.39, "valence_top_at": "near k = (0.67, −0.33, 0.33)", "conduction_bottom_at": "near k = (0.33, 0.33, 0.08)", "valence_spin_splitting_meV": 22, "conduction_spin_splitting_meV": 8}, "structure": {"cell": {"a": 6.716, "c": 7.004}, "sites": [["Rb", "1a", 0, 0, 0], ["Sc", "1d", "1/3", "2/3", 0.5], ["Ge", "1f", "2/3", "1/3", 0.5], ["Cl", "6l", 0.0175, 0.38, 0.293]], "relaxed_in": "r²SCAN+rVV10", "starting_structure": "a calculated one from the Alexandria database"}, "ground_state": {"method": "r²SCAN+rVV10", "program": "dft", "energy_above_hull_meV_per_atom": 39, "magnetic_order": "none"}, "notes_on_the_results": {"notes": ["Without the coupling, neither edge is a threefold level that lies clear of the other bands, so no split-off energy is given.", "Spins at the valence edge: the band's two branches lie 22 meV apart, with their spins along [0 0 1]. The edge is a valley away from the k-points at which time reversal makes them meet, so it has no linear coefficient. Of such points the band comes nearest to the edge at L, 42 meV lower, near which its branches part by 2αk, with α of 0.06 eV Å roughly along [0 1 0], under 0.05 along [2 1 0], and next to nothing at right angles to both.", "Spins at the conduction edge: the band's two branches lie 8.1 meV apart. The edge is a valley away from the k-points at which time reversal makes them meet, so it has no linear coefficient."]}, "run_times": {"this_property": ["r²SCAN single point, 2 runs (9 atoms): 5 s (4×4×4 k-mesh) and 14 s (150 k-points) on 4 vCPUs (Intel Xeon).", "r²SCAN single point with band energies, 2 runs (9 atoms, 4×4×4 k-mesh): 8 s (bands at 13 k-points) and 10 s (bands at 36 k-points) on 4 vCPUs.", "r²SCAN+SOC single point with band energies (9 atoms, 4×4×4 k-mesh, with a search for the band edges over many further k-points): 27 s on 16 vCPUs (Intel Xeon).", "Together these used 9.7 vCPU-minutes."]}}